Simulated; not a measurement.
{"title": "Later ligand exchange, on amorphous SiO₂ with 4.1 OH per nm²: first Co(iPr-amd)₂ binds at O–H and loses iPr-amd as HiPr-amd; and in this step the grafted group loses iPr-amd as HiPr-amd to another O–H", "sort": "later ligand exchange", "process": "Steps of this sort occur in a precursor's half-cycle of atomic layer deposition. These molecules and this surface are one of many combinations that were calculated for comparison, and need not be a working process.", "equation": "O–H* + O–Co(iPr-amd)* → (O)₂Co* + HiPr-amd", "notation": "A star marks what is bound to the surface. The atoms before a grafted atom count the surface's hydrogens that its ligands have taken, and it may be bonded to more. iPr-amd is N,N'-diisopropylacetamidinato.", "surface": "amorphous SiO₂ with 4.1 OH per nm², carrying the product of O–H* + Co(iPr-amd)₂ → O–Co(iPr-amd)* + HiPr-amd. Its Co atom is bonded to one O of the face's own", "molecules": ["Co(iPr-amd)₂, bis(N,N'-diisopropylacetamidinato)cobalt", "HiPr-amd, N,N'-diisopropylacetamidine"], "series": [{"series": "on amorphous SiO₂ with 4.1 OH per nm²: first M(iPr-amd)₂ binds at O–H and loses iPr-amd as HiPr-amd; and in this step the grafted group loses iPr-amd as HiPr-amd to another O–H", "what_changes": "the central atom M", "here": "Co"}, {"series": "on amorphous SiO₂ with 4.1 OH per nm²: first CoL₂ binds at O–H and loses L as HL; and in this step the grafted group loses L as HL to another O–H", "what_changes": "the ligand L", "here": "iPr-amd"}], "method": {"slab": "The slab was cut from a glass that the learned potential PET-MAD-S 1.6 quenched from the melt, and that r²SCAN+rVV10 relaxed to zero stress. Its lower part is held, and the cut bonds there are capped with H or OH. That potential chose which silanols to condense, and annealed the top, and r²SCAN+rVV10 then chose among several forms. This is one patch of 1.5 nm² of one glass, whose sites differ from each other and from other patches'. It has strained small rings, and hollows about 5 Å deep. The first exchange was kept to silanols with another Si's within 3.2 Å, so that a second is in reach. For this record DFT relaxed all but the 34 held atoms of the slab's 128 (CoSi₂₉C₈H₂₈N₂O₆₀), in a periodic cell of 12.05 by 12.04 Å at 91° (1.45 nm²) that is 27.5 Å high.", "dft": "Plane-wave PAW DFT in our DFT code, with a cutoff of 540 eV (around which the plane waves fade out), the Γ point alone, Gaussian smearing of 0.01 eV and a dipole correction. Each gas is one molecule in a box, at the same cutoff. Structures were converged on r²SCAN+rVV10's own forces, to 0.03 eV/Å unless a doubt says otherwise, by our optimiser, in which a learned potential only chooses the next point. Each energy is then a single point with a search for lower electronic states, magnetic ones included. The values in HSE06-D3(BJ), rev-vdW-DF2, RPBE and ωB97M-V are such single points on r²SCAN+rVV10's structures, and not those methods' own minima or saddles. RPBE has no dispersion term, so can put a state that dispersion binds, as it does a large adsorbed molecule, far too high.", "search": "Paths were searched with the potential PET-MAD (PET-MAD-S 1.6, learned from r²SCAN without spin), with D3(BJ) added. From 10 choices of reacting atoms it relaxed 224 poses with the bonds half made, tried to climb from 32 of them to saddles, and drove the bonds from 20 other starts, and found 28 paths, repeats included. The choices were of these sorts: at an OH bonded to one Si, with that group's own hydrogen; at an OH bonded to one Si, with the proton of a neighbour, an OH bonded to one Si. A second learned potential made 192 further searches for saddles. The path that is given began as the second potential's proposal. 6 of the lowest paths were then tried in DFT. The record gives one that runs downhill from the gas if there is one, and otherwise the lowest, preferring those without side reactions. Each saddle has a negative curvature in DFT, and was followed down on both sides. A lower path, or another reaction altogether, may exist.", "zero_point_terms": "They are harmonic, from the vibrations of 12 atoms at and around the reacting bonds, with all the others held. Each is for r²SCAN+rVV10's own states, and needn't suit a method whose value is between others. None is given for a value whose free molecule isn't wholly among those atoms."}, "known_errors": ["This sort of step missed our check against measurements. Against 4 measured apparent activation energies, of silanes with silica's OH and of water with Al–CH₃, with zero-point terms added, r²SCAN+rVV10 was off by 0.27 eV on average (31% of their mean size), and too low in 2. On the same structures the error was 0.26 eV (30%) in HSE06-D3(BJ), 0.28 eV (33%) in rev-vdW-DF2, 0.48 eV (56%) in RPBE. Of 5 differences over 0.3 eV between those cases, r²SCAN+rVV10 had the right sign in 3, and was off by 0.45 eV (55%) on average. One reference was measured in supercritical CO₂, and one is our slope through two measured rates. No barrier of a metal precursor, or on a nitride, was checked. As a rough test of energies, one molecule's ligand exchanges in r²SCAN+rVV10 released this share of a whole cycle's measured heat, which includes the film's condensation: 72% for Al₂O₃.", "In 97 random steps of this kind, searched with one potential, a second search with twice the tries found a path more than 0.1 eV lower, or one with no barrier, in 16, where barriers averaged 0.9 eV. Three slower ones hadn't ended, and neither search can find a mechanism that wasn't among its routes.", "On our structures, mostly of non-metals, VASP's single points repeated 133 of r²SCAN+rVV10's barriers to 0.008 eV on average (1% of their mean size), and 159 reaction energies to 0.012 eV (1%). A finer k-mesh moved such values by under 0.01 eV on average (under 1%), and by 0.17 eV at most.", "Energies are electronic ones, extrapolated to no smearing, with no zero-point, thermal or entropy terms and no spin–orbit coupling. They hold for this slab and coverage, and the slab's size wasn't varied for this case."], "doubts": ["Some of these results are doubtful; see the notes after them."], "reacting_bonds": {"site_and_mechanism": "at an OH bonded to one Si, with that group's own hydrogen", "bonds_to_form": ["H93–N105", "Co101–O92"], "bonds_to_break": ["O92–H93"], "bonds_free_to_break_or_stay": ["Co101–N105", "Co101–N108"]}, "outcome": "One saddle was found on the path. The path's largest rise is from the path's end to the products apart.", "values": [{"quantity": "barrier", "definition": "The energy of the saddle less that of the surface before the step. The path itself starts 0.17 eV above the latter, and no barrier between those two was calculated.", "eV": {"r²SCAN+rVV10": 0.2, "HSE06-D3(BJ)": 0.19, "rev-vdW-DF2": 0.27, "RPBE": 0.37, "ωB97M-V": 0.23}, "agreement": "The slab's 4 methods with dispersion span 0.08 eV, or 40% of r²SCAN+rVV10's value.", "zero_point_term_to_add_eV": {"r²SCAN+rVV10": -0.08}}, {"quantity": "reverse barrier", "definition": "The energy of the saddle less that of the path's end.", "eV": {"r²SCAN+rVV10": 0.76, "HSE06-D3(BJ)": 0.83, "rev-vdW-DF2": 0.71, "RPBE": 0.6, "ωB97M-V": 0.9}, "agreement": "The slab's 4 methods with dispersion span 0.19 eV, or 25% of r²SCAN+rVV10's value.", "zero_point_term_to_add_eV": {"r²SCAN+rVV10": -0.12}}, {"quantity": "largest rise", "definition": "Each method's own largest rise from one state to a later one, between the reactants and the products, among the states that it calculated. In r²SCAN+rVV10 it's from the path's end to the products apart.", "eV": {"r²SCAN+rVV10": 2.31, "HSE06-D3(BJ)": 2.41, "rev-vdW-DF2": 2.07, "RPBE": 0.82, "ωB97M-V": 2.36}, "agreement": "The slab's 4 methods with dispersion span 0.34 eV, or 15% of r²SCAN+rVV10's value."}, {"quantity": "reaction energy", "definition": "The energy of the products apart less that of the surface before the step. It's negative where the step releases energy. The surface after was relaxed from this path's end, and may not be in its lowest form.", "eV": {"r²SCAN+rVV10": 1.74, "HSE06-D3(BJ)": 1.76, "rev-vdW-DF2": 1.63, "RPBE": 0.58, "ωB97M-V": 1.69}, "agreement": "The slab's 4 methods with dispersion agree on the sign, and span 0.13 eV, or 7% of r²SCAN+rVV10's value. RPBE, without dispersion, has the same sign as r²SCAN+rVV10."}, {"quantity": "reaction energy to the lowest product found", "definition": "The same equation's energy, to the lowest product of a separate search over sites and conformers, which a learned potential proposed and DFT relaxed. No path to that product was calculated. This case's series take this value. Its route or site, before it relaxed: at an OH bonded to one Si, with that group's own hydrogen. In it O98 is bonded to Si74 and Co101; Co101 is bonded to O100, O98 and O96. It's the lower of the two in r²SCAN+rVV10, but in RPBE the product of the plain reaction energy lies lower.", "eV": {"r²SCAN+rVV10": 1.45, "HSE06-D3(BJ)": 1.49, "rev-vdW-DF2": 1.48, "RPBE": 0.64, "ωB97M-V": 1.35}, "agreement": "The slab's 4 methods with dispersion agree on the sign, and span 0.14 eV, or 10% of r²SCAN+rVV10's value. RPBE, without dispersion, has the same sign as r²SCAN+rVV10."}, {"quantity": "reaction energy before anything leaves", "definition": "The energy of the path's end less that of the surface before the step.", "eV": {"r²SCAN+rVV10": -0.57, "HSE06-D3(BJ)": -0.64, "rev-vdW-DF2": -0.44, "RPBE": -0.23, "ωB97M-V": -0.67}, "agreement": "The slab's 4 methods with dispersion agree on the sign, and span 0.23 eV, or 40% of r²SCAN+rVV10's value. RPBE, without dispersion, has the same sign as r²SCAN+rVV10.", "zero_point_term_to_add_eV": {"r²SCAN+rVV10": 0.05}}, {"quantity": "desorption energy of what leaves", "definition": "The energy of the products apart less that of the path's end. It includes the surface's relaxation afterwards, and no barrier to it was searched for.", "eV": {"r²SCAN+rVV10": 2.31, "HSE06-D3(BJ)": 2.41, "rev-vdW-DF2": 2.07, "RPBE": 0.82, "ωB97M-V": 2.36}, "agreement": "The slab's 4 methods with dispersion agree on the sign, and span 0.34 eV, or 15% of r²SCAN+rVV10's value. RPBE, without dispersion, has the same sign as r²SCAN+rVV10."}], "rate_constants": {"about": "log₁₀ of rates in s⁻¹ over one saddle at one site, by harmonic transition-state theory. Each takes its method's energies, and r²SCAN+rVV10's quantum vibrations of the atoms that the zero-point terms cover, with those under 50 cm⁻¹ raised to that. The spread is that of the methods with dispersion. It isn't the whole error, since tunnelling, other paths, anharmonic motion and the other atoms' entropy are left out. None is given where a barrier is too low for the theory, or from a molecule that the method binds by under 3kT. They haven't been checked against measurements, and aren't rates of growth or etching.", "tables": [{"of": "From the surface before the step over the saddle. The products lie above this saddle, so the whole step can be far slower.", "rates": [{"celsius": 100, "log10_per_second": {"r²SCAN+rVV10": 10.8, "HSE06-D3(BJ)": 10.9, "rev-vdW-DF2": 9.8, "RPBE": 8.5, "ωB97M-V": 10.4}, "spread_in_decades": 1.1}, {"celsius": 200, "log10_per_second": {"r²SCAN+rVV10": 11.2, "HSE06-D3(BJ)": 11.3, "rev-vdW-DF2": 10.4, "RPBE": 9.4, "ωB97M-V": 10.9}, "spread_in_decades": 0.9}, {"celsius": 300, "log10_per_second": {"r²SCAN+rVV10": 11.4, "HSE06-D3(BJ)": 11.5, "rev-vdW-DF2": 10.8, "RPBE": 9.9, "ωB97M-V": 11.2}, "spread_in_decades": 0.7}, {"celsius": 400, "log10_per_second": {"r²SCAN+rVV10": 11.6, "HSE06-D3(BJ)": 11.6, "rev-vdW-DF2": 11.0, "RPBE": 10.3, "ωB97M-V": 11.4}, "spread_in_decades": 0.6}]}, {"of": "Backwards from the path's end over the saddle. The molecule can desorb instead, so this doesn't rank gases by how readily they react.", "rates": [{"celsius": 100, "log10_per_second": {"r²SCAN+rVV10": 4.0, "HSE06-D3(BJ)": 3.1, "rev-vdW-DF2": 4.7, "RPBE": 6.2, "ωB97M-V": 2.2}, "spread_in_decades": 2.5}, {"celsius": 200, "log10_per_second": {"r²SCAN+rVV10": 5.9, "HSE06-D3(BJ)": 5.2, "rev-vdW-DF2": 6.4, "RPBE": 7.6, "ωB97M-V": 4.4}, "spread_in_decades": 2.0}, {"celsius": 300, "log10_per_second": {"r²SCAN+rVV10": 7.1, "HSE06-D3(BJ)": 6.5, "rev-vdW-DF2": 7.5, "RPBE": 8.6, "ωB97M-V": 5.9}, "spread_in_decades": 1.6}, {"celsius": 400, "log10_per_second": {"r²SCAN+rVV10": 8.0, "HSE06-D3(BJ)": 7.5, "rev-vdW-DF2": 8.3, "RPBE": 9.2, "ωB97M-V": 7.0}, "spread_in_decades": 1.3}]}]}, "states": {"about": "All of these are r²SCAN+rVV10's, unless a key names another method. An atom's number is its place in the cell, and a bonded neighbour is any atom within about 1.3 times the sum of the covalent radii, which at a saddle can be a mere contact. Energies count from the surface before the step, with any arriving gas far away. An imaginary wavenumber is from DFT's curvature along a direction that the optimiser's model gave, so its size is a lower limit. Stiff vibrations are the harmonic ones above 1300 cm⁻¹, of the atoms around the reacting bonds alone. Atoms' moments are Hirshfeld's. A slab's gap and edges are those of the whole thin slab at its k-points, surface states and underside included, so they aren't the material's own. Where a molecule has no bound empty level, its LUMO is a state of its box. The dipole is the whole cell's, and is positive where its positive end is on top.", "in_order": [{"state": "the surface before the step", "is": "a minimum", "energy_eV": 0.0, "lengths_Å": {"H93–N105": 1.9, "Co101–O92": 3.62, "O92–H93": 0.98, "Co101–N105": 1.99, "Co101–N108": 1.92}, "stiff_vibrations_per_cm": [1325, 1346, 1413, 1477, 2985, 2988, 3471], "bonded_neighbours_Å": {"O92": "H93 0.98, Si71 1.61", "H93": "O92 0.98", "Co101": "O100 1.83, N108 1.92, N105 1.99, C106 2.36", "N105": "C106 1.35, C103 1.46, Co101 1.99", "N108": "C106 1.33, C109 1.46, Co101 1.92"}, "bader_charges_e": {"O92": -1.48, "H93": 0.62, "Co101": 1.17, "N105": -1.26, "N108": -1.28}, "moments_muB": {"cell": 3.0, "Co101": 2.57, "N105": 0.15}, "gap_eV": {"r²SCAN+rVV10": 1.98, "HSE06-D3(BJ)": 3.82}, "band_edges_from_the_vacuum_eV": {"r²SCAN+rVV10": {"highest_filled": -5.36, "lowest_empty": -3.39}, "HSE06-D3(BJ)": {"highest_filled": -6.01, "lowest_empty": -2.19}}, "dipole_e_Å": 0.22}, {"state": "the path's start", "is": "a minimum", "energy_eV": 0.17, "lengths_Å": {"H93–N105": 2.21, "Co101–O92": 2.23, "O92–H93": 0.97, "Co101–N105": 2.09, "Co101–N108": 1.93}}, {"state": "the saddle", "is": "a saddle", "energy_eV": 0.2, "lengths_Å": {"H93–N105": 1.52, "Co101–O92": 2.14, "O92–H93": 1.06, "Co101–N105": 2.25, "Co101–N108": 1.92}, "angles_deg": {"O92–H93–N105": 150, "Co101–N105–H93": 65, "H93–O92–Co101": 75, "N105–Co101–O92": 69, "N108–Co101–O92": 96}, "imaginary_wavenumber_per_cm": 151, "stiff_vibrations_per_cm": [1337, 1343, 1434, 1480, 2163, 2983, 3017], "bonded_neighbours_Å": {"O92": "H93 1.06, Si71 1.62, Co101 2.14", "H93": "O92 1.06", "Co101": "O100 1.87, O92 2.14, N108 1.92, N105 2.25", "N105": "C106 1.34, C103 1.46, Co101 2.25", "N108": "C106 1.33, C109 1.46, Co101 1.92"}, "bader_charges_e": {"O92": -1.5, "H93": 0.63, "Co101": 1.25, "N105": -1.28, "N108": -1.28}, "moments_muB": {"cell": 3.0, "Co101": 2.59}, "gap_eV": {"r²SCAN+rVV10": 2.02, "HSE06-D3(BJ)": 3.86}, "dipole_e_Å": 0.06}, {"state": "the path's end", "is": "a minimum", "energy_eV": -0.57, "lengths_Å": {"H93–N105": 1.03, "Co101–O92": 1.91, "O92–H93": 1.71, "Co101–N105": 3.1, "Co101–N108": 1.98}, "stiff_vibrations_per_cm": [1332, 1360, 1446, 1476, 1646, 3042, 3049, 3196], "bonded_neighbours_Å": {"O92": "Si71 1.60, Co101 1.91", "H93": "N105 1.03", "Co101": "O100 1.89, O92 1.91, N108 1.98", "N105": "H93 1.03, C106 1.34, C103 1.46", "N108": "C106 1.32, C109 1.48, Co101 1.98"}, "bader_charges_e": {"O92": -1.51, "H93": 0.5, "Co101": 1.29, "N105": -1.29, "N108": -1.26}, "moments_muB": {"cell": 3.0, "Co101": 2.64, "O92": 0.11}, "gap_eV": {"r²SCAN+rVV10": 2.12, "HSE06-D3(BJ)": 4.37}, "dipole_e_Å": 0.2, "other_bonds_since_the_reactants": "Co101–C106 parted"}, {"state": "the surface after the step", "is": "a minimum", "lengths_Å": {"Co101–O92": 1.78}, "bonded_neighbours_Å": {"O92": "Si71 1.61, Co101 1.78", "Co101": "O100 1.76, O92 1.78"}, "bader_charges_e": {"O92": -1.43, "Co101": 1.25}, "moments_muB": {"cell": 3.0, "Co101": 2.62, "O100": 0.18, "O92": 0.16}, "gap_eV": {"r²SCAN+rVV10": 1.57, "HSE06-D3(BJ)": 4.06}, "band_edges_from_the_vacuum_eV": {"r²SCAN+rVV10": {"highest_filled": -6.78, "lowest_empty": -5.21}, "HSE06-D3(BJ)": {"highest_filled": -7.99, "lowest_empty": -3.93}}, "dipole_e_Å": -0.4}, {"state": "the leaving gas", "is": "a molecule of C₈H₁₈N₂", "lengths_Å": {"H93–N105": 1.01}, "stiff_vibrations_per_cm": [1349, 1365, 1512, 1670, 2945, 3052, 3606], "bonded_neighbours_Å": {"H93": "N105 1.01", "N105": "H93 1.01, C106 1.37, C103 1.46", "N108": "C106 1.28, C109 1.45"}, "bader_charges_e": {"H93": 0.38, "N105": -1.21, "N108": -1.27}, "homo_lumo_gap_eV": {"r²SCAN+rVV10": 4.92, "HSE06-D3(BJ)": 5.2}}]}, "structures": {"about": "Positions in Å of the reacting groups and the atoms that hold them, with the vacuum along +z. The slab is periodic in its plane, so two bonded atoms may be printed a cell apart. The minima and saddles are r²SCAN+rVV10's.", "the path's start": "Si71 10.31 0.83 14.47; O92 11.33 1.30 15.67; H93 11.24 1.11 16.61; O100 11.15 5.07 15.63; Co101 11.96 3.42 16.02; C102 10.75 1.17 19.55; C103 10.97 2.63 19.15; C104 9.64 3.30 18.80; N105 11.84 2.72 17.99; C106 13.16 2.81 18.04; C107 14.00 2.67 19.28; N108 13.67 3.08 16.84; C109 15.08 3.35 16.58; C110 15.47 2.72 15.25; C111 15.34 4.85 16.57; H112 10.11 1.10 20.43; H113 10.26 0.62 18.74; H114 11.70 0.68 19.78; H115 11.41 3.16 20.00; H116 9.80 4.34 18.52; H117 9.16 2.79 17.97; H118 8.96 3.27 19.65; H119 14.61 3.56 19.43; H120 13.39 2.52 20.16; H121 14.68 1.83 19.17; H122 15.69 2.89 17.37; H123 16.51 2.94 15.01; H124 14.85 3.13 14.45; H125 15.34 1.64 15.27; H126 14.75 5.32 15.77; H127 15.05 5.31 17.51; H128 16.39 5.06 16.38", "the saddle": "Si71 10.33 0.87 14.51; O92 11.38 1.32 15.65; H93 11.39 1.49 16.70; O100 11.18 5.05 15.62; Co101 11.95 3.37 15.89; C102 10.83 0.78 19.53; C103 10.89 2.23 19.06; C104 9.51 2.74 18.67; N105 11.76 2.36 17.89; C106 13.07 2.62 17.97; C107 13.88 2.52 19.23; N108 13.59 3.01 16.82; C109 15.00 3.32 16.61; C110 15.46 2.72 15.29; C111 15.21 4.84 16.61; H112 10.18 0.68 20.40; H113 10.44 0.14 18.74; H114 11.82 0.41 19.80; H115 11.27 2.86 19.87; H116 9.55 3.78 18.35; H117 9.10 2.15 17.84; H118 8.82 2.66 19.51; H119 14.47 3.42 19.39; H120 13.25 2.35 20.10; H121 14.57 1.68 19.14; H122 15.60 2.88 17.41; H123 16.50 2.96 15.10; H124 14.86 3.12 14.47; H125 15.35 1.63 15.29; H126 14.63 5.29 15.80; H127 14.88 5.28 17.55; H128 16.26 5.08 16.45", "the path's end": "Si71 10.32 0.96 14.56; O92 11.20 1.50 15.78; H93 12.09 1.04 17.16; O100 11.28 4.94 15.63; Co101 12.03 3.22 15.88; C102 13.36 -1.50 17.73; C103 12.90 -0.31 18.56; C104 11.47 -0.51 19.07; N105 12.91 0.92 17.77; C106 13.95 1.71 17.49; C107 15.28 1.39 18.11; N108 13.77 2.76 16.70; C109 14.96 3.56 16.33; C110 15.63 2.98 15.09; C111 14.57 5.01 16.12; H112 13.34 -2.42 18.31; H113 12.69 -1.63 16.87; H114 14.37 -1.36 17.34; H115 13.56 -0.18 19.42; H116 11.15 0.33 19.68; H117 10.78 -0.62 18.23; H118 11.41 -1.42 19.67; H119 15.56 2.16 18.83; H120 15.27 0.43 18.61; H121 16.06 1.37 17.34; H122 15.68 3.53 17.16; H123 16.52 3.56 14.83; H124 14.93 3.03 14.25; H125 15.93 1.94 15.22; H126 13.92 5.09 15.25; H127 14.04 5.42 16.98; H128 15.46 5.61 15.92"}, "notes_on_the_results": {"doubts": ["The step draws O100 and O92, which are to hold Co101, from 4.6 to 3.5 Å apart. Its energies include any strain of that, and may be far lower at a closer pair."]}, "run_times": ["search for the lowest product with the learned potential PET-MAD and D3(BJ), 2 runs (128 to 156 atoms): 520 to 1,222 s each on 16 vCPUs (AMD EPYC, Intel Xeon).", "first guesses at the step's saddles with the learned potential PET-MAD and D3(BJ), 2 runs (128 to 156 atoms): 721 to 761 s each on 16 vCPUs (Intel Xeon).", "relaxations with a learned potential, and not DFT, 2 runs (100 to 128 atoms): 12 to 52 s each on one shared H100.", "checks of the proposed structures with the learned potential PET-MAD and D3(BJ), 3 runs (128 to 156 atoms): 268 to 336 s each on 8 vCPUs (AMD EPYC, Intel Xeon).", "r²SCAN+rVV10 relaxation in our DFT code, with the learned potential PET-MAD choosing the steps, 12 runs (100 to 128 atoms): 30 to 1,246 s each on 16 vCPUs (AMD EPYC, Intel Xeon).", "r²SCAN+rVV10 single point in our DFT code, with a search for lower electronic states, 15 runs (100 to 128 atoms): 40 to 873 s each on 16 vCPUs (AMD EPYC, AMD EPYC 9755, Intel Xeon).", "r²SCAN+rVV10 relaxation of a molecule in our DFT code, with the learned potential PET-MAD choosing the steps, 2 runs (55 atoms): 371 to 1,177 s each on 16 vCPUs (AMD EPYC).", "r²SCAN+rVV10 single point of a molecule in our DFT code, with a search for lower electronic states (55 atoms): 146 s on 16 vCPUs (Intel Xeon).", "search for the step's paths with the learned potential PET-MAD and D3(BJ) (128 atoms): 7,312 s on 16 vCPUs (Intel Xeon).", "searches for saddles and their ends with a learned potential, and not DFT, 3 runs (128 atoms): 35 to 361 s each on one shared H100.", "turning groups about their bonds, with no energies: 4 s on 4 vCPUs (AMD EPYC).", "r²SCAN+rVV10 search for saddles and their ends in our DFT code, with the learned potential PET-MAD choosing the steps (128 atoms): 3,148 s on 16 vCPUs (AMD EPYC).", "r²SCAN+rVV10 relaxation of a molecule in our DFT code, with the learned potential PET-MAD choosing the steps, 2 runs (28 atoms): 121 to 126 s each on 8 vCPUs (Intel Xeon).", "r²SCAN+rVV10 single point of a molecule in our DFT code, with a search for lower electronic states, 2 runs (28 atoms): 75 to 81 s each on 8 vCPUs (AMD EPYC 9755).", "rev-vdW-DF2 single point in our DFT code, with a search for lower electronic states, 2 runs (100 to 128 atoms): 194 to 213 s each on 16 vCPUs (Intel Xeon).", "RPBE single point in our DFT code, with a search for lower electronic states, 2 runs (100 to 128 atoms): 137 to 219 s each on 16 vCPUs (Intel Xeon).", "HSE06-D3(BJ) single point in our DFT code, with a search for lower electronic states, 2 runs (100 to 128 atoms): 23 to 28 s each on one H100.", "ωB97M-V single point in our DFT code, with a search for lower electronic states, 2 runs (100 to 128 atoms): 54 to 63 s each on one H100.", "rev-vdW-DF2 single point of a molecule in our DFT code, with a search for lower electronic states (28 atoms): 42 s on 8 vCPUs (AMD EPYC 9755).", "RPBE single point of a molecule in our DFT code, with a search for lower electronic states (28 atoms): 20 s on 8 vCPUs (AMD EPYC 9755).", "HSE06-D3(BJ) single point of a molecule in our DFT code, with a search for lower electronic states (28 atoms): 10 s on one H100.", "ωB97M-V single point of a molecule in our DFT code, with a search for lower electronic states (28 atoms): 193 s on 16 vCPUs (Intel Xeon).", "rev-vdW-DF2 single points on 3 structures in our DFT code, with a search for lower electronic states (128 atoms): 281 s on 16 vCPUs (AMD EPYC).", "RPBE single points on 3 structures in our DFT code, with a search for lower electronic states (128 atoms): 273 s on 16 vCPUs (AMD EPYC).", "HSE06-D3(BJ) single points on 3 structures in our DFT code, with a search for lower electronic states (128 atoms): 96 s on one H100.", "ωB97M-V single points on 3 structures in our DFT code, with a search for lower electronic states (128 atoms): 203 s on one H100.", "r²SCAN+rVV10 force constants by finite differences in our DFT code, 4 runs (100 to 128 atoms): 1,122 to 2,623 s each on 16 vCPUs (AMD EPYC, Intel Xeon, Intel Xeon 6975P-C).", "r²SCAN+rVV10 force constants by finite differences in our DFT code (28 atoms): 581 s on 8 vCPUs (Intel Xeon)."]}